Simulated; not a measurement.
{"formula": "BaCuAl2", "space_group": "Cmcm", "property": "relaxed structure and formation energy", "method": {"name": "r²SCAN", "program": "dft", "known_error": "On alloys and other crystals with few anions or none in our tests, it missed measured formation enthalpies by 0.05 eV per atom and volumes by 1.5% on average. Its competing phases and elements may have used one too. Put on one zero, their energies agreed within 0.13 meV per atom in nine of ten, but about one magnetic run in fifty ended in another state."}, "notes": ["A learned potential took the relaxation's first steps, and DFT finished it. No distortion of lower symmetry was looked for, except any that an order of spins or orbitals brings, so the crystal may be unstable against one.", "The hull is built from a list of measured and predicted phases of these elements, in the same method. Most of those were relaxed by a learned potential and then loosely by DFT, which in a few left the potential's cell as it was.", "In our tests the cohesive energies of 22 transition metals missed by 0.4 eV per atom on average, and a compound carries its elements' errors in proportion.", "The states at the Fermi level are averaged over about 0.1 eV.", "The formation energy is relative to bcc Ba, fcc Cu and fcc Al.", "Our list of phases has no other structure of this formula, so none was compared."], "values": {"formation_energy_eV_per_atom": -0.319, "energy_above_hull_meV_per_atom": 0, "cohesive_energy_eV_per_atom": 3.6, "band_gap_eV": 0.0, "states_at_fermi_level_per_eV_per_atom": 0.47, "unenhanced_sommerfeld_coefficient_mJ_per_K2_per_mol_of_atoms": 1.11, "density_g_per_cm3": 4.45, "volume_Å3_per_atom": 23.79, "magnetic_order": "none", "dimensions_of_bonding": 3, "is_polar": false, "nearest_neighbours_Å": {"Cu–Al": 2.49, "Ba–Cu": 3.43}, "neighbours": {"Ba": "3 Cu (1 at 3.43 and 2 at 3.52 Å), 10 Al (4 at 3.64, 2 at 3.65 and 4 at 3.78 Å) and 4 Ba (2 at 3.77 and 2 at 4.17 Å)", "Cu": "6 Al (2 at 2.49 and 4 at 2.54 Å) and 3 Ba (1 at 3.43 and 2 at 3.52 Å)", "Al": "3 Cu (1 at 2.49 and 2 at 2.54 Å), 3 Al (1 at 2.68 and 2 at 2.75 Å) and 5 Ba (2 at 3.64, 1 at 3.65 and 2 at 3.78 Å)"}, "lowest_mixture_of_other_formulas": [{"formula": "BaCu2Al3", "space_group": "Cmcm", "share_of_atoms": 0.75, "formation_energy_eV_per_atom": -0.336, "structure_is_from": "OQMD"}, {"formula": "Ba4Al5", "space_group": "P6_3/mmc", "share_of_atoms": 0.225, "formation_energy_eV_per_atom": -0.292, "structure_is_from": "the Materials Project"}, {"formula": "Ba", "share_of_atoms": 0.025}], "energy_above_that_mixture_meV_per_atom": -1}, "structure": {"cell": {"a": 4.172, "b": 12.51, "c": 7.293}, "sites": [["Ba", "4c", 0, 0.0388, 0.25], ["Cu", "4c", 0, 0.765, 0.25], ["Al", "8f", 0, 0.3101, 0.0666]], "relaxed_in": "r²SCAN", "before_relaxation": {"source": "a calculated one from the Alexandria database", "space_group": "Cmcm", "cell": {"a": 4.205, "b": 12.595, "c": 7.269}, "sites": [["Ba", "4c", 0, 0.0431, 0.25], ["Cu", "4c", 0, 0.7703, 0.25], ["Al", "8f", 0, 0.3138, 0.0646]]}}, "notes_on_the_results": {"notes": ["The relaxed crystal is itself among the listed phases, one built by analogy with a form of MgCuAl₂.", "No moments survive from a start with parallel spins."]}, "run_times": {"relaxation_and_ground_state": ["The learned potential PET-MAD, first guess at the structure, which DFT may not use (8 atoms): 14 s on 4 vCPUs (AMD EPYC).", "r²SCAN single point, 4 runs (8 atoms): from 8 s (162 k-points, light settings) to 21 s (480 k-points) on 4 vCPUs, summing to 63 s.", "r²SCAN relaxation, 2 runs (8 atoms, 5 steps): 9 s (225 k-points) and 13 s (480 k-points) on 16 vCPUs (AMD EPYC).", "r²SCAN single point with band energies (8 atoms, 240 k-points, bands at 208 k-points): 11 s on 16 vCPUs (AMD EPYC).", "Together these used 14 vCPU-minutes."]}}